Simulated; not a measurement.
{"formula": "TlPdCl6", "space_group": "C2/m", "property": "refractive index and optical absorption", "method": {"name": "r²SCAN+rVV10 by independent particles, moved to HSE06's gap, without excitons, local fields, phonons or spin–orbit coupling", "program": "dft", "known_error": "We have no test on magnets, and in our tests on 54 other crystals with direct gaps over 1.2 eV, it missed the refractive index measured below the gap by 3% on average."}, "notes": ["Spin–orbit coupling, which is left out, may change the gap and this spectrum.", "The onsets share the error of HSE06's gap. In our one test on a magnet of a 4d or 5d metal HSE06's gap was about 2 eV wider than the measured one, and in 44 magnetic insulators of 3d metals it missed by 0.7 eV on average.", "The remaining notes are on the crystal's structure and ground state.", "Without a U, the gap in r²SCAN+rVV10 of a compound with moments on an open d shell can be several times too narrow.", "r²SCAN+rVV10 can choose the wrong magnetic order, or give one to a crystal that really has none."], "caution": "Some of these results are doubtful; see the notes after them.", "structure": {"cell": {"a": 6.301, "b": 10.39, "c": 6.27, "beta": 107.84}, "sites": [["Tl", "2a", 0, 0, 0], ["Pd", "2d", 0, 0.5, 0.5], ["Cl", "4i", 0.2438, 0, 0.7429], ["Cl", "8j", 0.2141, 0.3393, 0.7262]], "relaxed_in": "r²SCAN+rVV10", "starting_structure": "a calculated one from the Alexandria database"}, "values": {"refractive_index_at_long_wavelengths": 2.61, "electronic_permittivity": 6.87, "refractive_index_at_589_nm": 3.46, "refractive_index_at_589_nm_by_polarisation": {"along b": 2.61, "at 52° from c": 2.91, "at 34° from a": 4.85}, "birefringence_at_long_wavelengths": 0.585, "birefringence_at_589_nm": 2.239, "abbe_number": null, "onset_of_direct_absorption_at_1_per_μm_eV": 1.21, "onset_above_band_gap_eV": 0.07, "onset_of_direct_absorption_at_10_per_μm_eV": 2.02, "direct_absorption_at_589_nm_per_μm": 18, "efficiency_of_an_ideal_solar_cell_0.5_μm_thick_by_direct_absorption_percent": 24.6}, "ground_state": {"method": "r²SCAN+rVV10", "program": "dft", "energy_above_hull_meV_per_atom": 60, "magnetic_order": "antiferromagnetic", "kind_of_order_is_decided_in_this_method": false}, "notes_on_the_results": {"notes": ["Every transition is moved up by 0.67 eV, which makes the least direct gap 1.19 eV, as in HSE06. The band gap in HSE06 is 1.14 eV, and without phonons nothing is absorbed between the two.", "The transition across r²SCAN+rVV10's least direct gap is forbidden or nearly so: its Kane energy 2|p|²/m is under 0.01 eV. The first transition at that point whose mean Kane energy is 1 eV or more lies 2.34 eV higher.", "Some polarisation reaches 1 per μm at 1.19 eV, and at 1.79 eV all of them do, a spread of 0.60 eV. The first polarisation lies along b and the last along b, 0° apart. In between, the strongest absorption falls back to 0.33 per μm, at 1.64 eV.", "Up to 8 eV, the mean ε₂, smoothed by 0.1 eV, has peaks of 0.46 at 1.3 eV, 14 at 2.8 eV and 5.6 at 5.0 eV.", "Light of 589 nm lies above the direct gap, so the index there is the real part of a complex one, which we haven't tested and which can change fast with the wavelength. The mean index rises by 0.0074 from 656 to 486 nm, for an Abbe number of 330.9, which doesn't count, since the crystal absorbs at or near those wavelengths.", "The mean indices, the absorption, its onsets and the efficiency are from n and k averaged over the three principal polarisations, whose permittivities are the eigenvalues of the complex tensor. The electronic permittivity is the mean of those eigenvalues in the static limit, and so needn't be the mean index squared. At 589 nm the three polarisations have indices of 2.61, 2.91 and 4.85, and coefficients 4πk/λ of 9.9, 5.8 and 39 per μm. The onsets that are given for single polarisations are for linear ones, which needn't be these. Where the polarisations differ much, a real film or powder can be far from their mean, depending on its grains' size and orientation.", "Sunlight (AM1.5G) offers 43.1 mA/cm² above the band gap of 1.14 eV, of which a film 500 nm thick on a mirror, with no reflection at its front, absorbs 31.9 by direct transitions. With only the radiative loss of a perfect absorber with that gap, a film's efficiency would be 24.6%. That is as uncertain as the absorption near the edge.", "The shift exceeds the gap that it corrects, so the strength of the absorption near the edge is uncertain. Where that absorption is strong, the index is uncertain too, even at long wavelengths. In a magnet one shift for all transitions is crude, and those within an ion's own shell, which colour many such crystals, are missing. Local fields would lower the index and the absorption most for light polarised perpendicular to its layers. In our tests on four layered semiconductors, that index less the one within the layers was 0.2 to 0.6 too high, so a large birefringence may be half the real one, and a small one many times too small or of the wrong sign. With Tl, spin–orbit coupling could lower the edge by anything from almost nothing to about 1.2 eV, and no value from this spectrum is corrected for that. If p, d or f levels of Tl form a band edge, spin–orbit coupling mixes them, which can brighten a weak or forbidden transition, though not one that parity forbids, and can shrink the spread between polarisations.", "The remaining notes are on the crystal's structure and ground state.", "The magnetic order is undecided, since the lowest states are too close to rank with confidence.", "The gap depends on the order: in r²SCAN+rVV10 and on the same k-points, another state, with a net moment of 1.0 μB per formula unit, has a gap that is 0.06 eV narrower.", "The ground state's band edges weren't searched for again with spin–orbit coupling, so its gap with that may be too wide."]}, "run_times": {"this_property": ["HSE06 single point with band energies (32 atoms, 12 k-points, bands at 11 k-points, spin-polarised): 2.5 min on 32 vCPUs (Intel Xeon).", "r²SCAN+rVV10 single point with independent-particle optics (32 atoms, 48 k-points, 24-point k-mesh for the optics, 309 bands, k·p interpolation between the k-points, spin-polarised): 3.5 min on 16 vCPUs (Intel Xeon).", "r²SCAN+rVV10 single point with independent-particle optics (32 atoms, 48 k-points, 1 k-point for the optics, 67 empty bands, spin-polarised): 1.7 min on 16 vCPUs (Intel Xeon).", "Together these used 2.7 vCPU-hours."]}}